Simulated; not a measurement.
{"formula": "Ba2CeWO6", "space_group": "P-1", "property": "orbital make-up of the electronic states", "method": {"name": "r²SCAN+U (U = 1 eV on Ce and 3 eV on W), with Löwdin's projections of the states", "program": "dft", "known_error": "We haven't tested it with a U on an f shell, and without a U another choice of orbitals often changes a share by 10 to 60% of itself, and typically moves a centre by 0.1 eV, or by 0.3 for an early metal's d and 0.7 for a metal's p."}, "notes": ["The DFT code projects the states on free atoms' orbitals, made orthogonal by Löwdin's method, and our own script averages over energy, so counts and shares are approximate.", "A shell's centre is the mean energy of the middle 80% of its filled states, over all its element's atoms, and its marks are the means around their 10% and 90% points. Its count includes its share of the bonds, so a formally empty shell has one too.", "What a shell has below the lowest energy that is counted, as in the 2s bands of N, O and F, is left out, so its count can be short.", "Energies are from the valence-band top, and states are counted down to −12 eV, or −17 for Ba 5p. A shell may have gaps between its marks, so its centre is a mean and needn't be a level. Weight in a distant band can pull a mark far out, and the centre too.", "The U lowers the filled states of the shell that it acts on and raises the empty ones, so these figures depend on its size.", "The shares of the highest filled and the lowest empty state are means over any states that are degenerate with them. Those within 0.3 eV can differ, since a flatter band nearby can outweigh that state.", "The rest of the states lies in shells that aren't named, such as most elements' outer s, or in no orbital, as between the atoms. Most metals' empty p shells aren't projected on, so their neighbours' counts and shares take in part of that weight.", "The empty d shell of Ba is projected on for the shares, and not for the counts.", "The d shells of Ba and Ce are wide enough to take in part of the neighbours' states, so their weight in the filled states can be too high.", "These states are calculated without spin–orbit coupling, which would split Ba 5p, Ce 4f and W 5d.", "The remaining notes are on the crystal's structure and ground state.", "The gap in r²SCAN+U may be too narrow, but a U on Mo or W can also open a gap in a crystal that is really a metal.", "The magnetic orders were compared without spin–orbit coupling, which is strong on W, and can change which is lowest.", "r²SCAN+U can choose the wrong magnetic order, or give one to a crystal that really has none."], "caution": "The crystal's structure or ground state is in some doubt; see the notes after the results.", "structure": {"cell": {"a": 6.018, "b": 6.069, "c": 6.091, "alpha": 59.88, "beta": 60, "gamma": 88.98}, "sites": [["Ba", "2i", 0.2452, 0.7405, 0.5077], ["Ce", "1a", 0, 0, 0], ["W", "1e", 0.5, 0.5, 0], ["O", "2i", 0.226, 0.3051, 1.0056], ["O", "2i", 0.2479, 0.3019, 0.4638], ["O", "2i", 0.3389, 0.7828, 0.9515]], "relaxed_in": "r²SCAN+U (U = 1 eV on Ce and 3 eV on W)", "starting_structure": "a calculated one from the Alexandria database"}, "values": {"filled_shells": {"Ba 5p": {"electrons_per_atom": 5.9, "centre_eV": -13.78, "lower_mark_eV": -14.0, "upper_mark_eV": -13.2}, "Ce 5d": {"electrons_per_atom": 1.3, "centre_eV": -5.18, "lower_mark_eV": -7.0, "upper_mark_eV": -3.4}, "Ce 4f": {"electrons_per_atom": 1.3, "centre_eV": -0.49, "lower_mark_eV": -4.3, "upper_mark_eV": 0.0}, "W 5d": {"electrons_per_atom": 3.2, "centre_eV": -5.91, "lower_mark_eV": -7.1, "upper_mark_eV": -1.3}, "O 2p": {"electrons_per_atom": 5.0, "centre_eV": -4.69, "lower_mark_eV": -6.6, "upper_mark_eV": -3.4}}, "shares_within_0.3_eV_of_the_valence_band_top_percent": {"Ce 4f": 99, "Ba 5d": 1}, "shares_within_0.3_eV_of_the_conduction_band_bottom_percent": {"W 5d": 60, "Ce 5d": 18, "O 2p": 10, "Ba 5d": 8, "Ce 4f": 1, "the rest": 3}, "shares_of_the_highest_filled_state_percent": {"Ce 4f": 99, "Ba 5d": 1}, "shares_of_the_lowest_empty_state_percent": {"W 5d": 62, "Ce 5d": 21, "O 2p": 8, "Ba 5d": 8, "the rest": 2}}, "ground_state": {"method": "r²SCAN+U", "program": "dft", "energy_above_hull_meV_per_atom": 21, "magnetic_order": "antiferromagnetic"}, "notes_on_the_results": {"notes": ["The highest energy at which Ba 5p holds most of the states is −13.59 eV, and the next band begins 5.95 eV above that.", "The remaining notes are on the crystal's structure and ground state.", "One compound that might be among its lowest competing phases, Ce₁₆O₂₇ (from the Materials Project, space group P1, with 86 atoms in its primitive cell), went uncalculated, so the energy above the hull may be too low.", "The lowest calculated mixture of competing phases rests on the fitted energy of W, with which that metal's compounds are usually off by 0.1 eV for each of its atoms, and seldom by over 0.3. Alloys and other metal-rich compounds of W are left out in r²SCAN+U, and one of them might lower the mixture.", "The electrons with a U may settle in several states, and this is the lowest that a search found in this cell. An order of f orbitals can distort a crystal far more here than it really does."]}, "run_times": {"this_property": ["r²SCAN+U single point with density of states, 2 runs (20 atoms, 100 k-points, 567-point k-mesh for the density of states, spin-polarised): 4.9 to 6.7 min each on 16 vCPUs (Intel Xeon).", "Of these, the runs added for the analysis of the shells (methods run: r²SCAN+U) used 79 vCPU-minutes.", "Of these, the runs added for the analysis of the band edges (methods run: r²SCAN+U) used 1.8 vCPU-hours.", "A calculation may also rest on runs that weren't added for it."]}}